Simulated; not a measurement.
{"material": "In(101) on ZrO₂(001) (tetragonal zirconia structure)", "family": "metal films on oxides and halides", "design": {"metal": "In(101)", "substrate": "t-ZrO2(001)"}, "interface": "In(101) on ZrO₂(001) (tetragonal zirconia structure)", "metal_structure": "body-centred tetragonal", "model": "A clean film on a clean face, at 0 K. It is strained to a common cell with at least six of its atoms to a layer, and never to a smaller one or a multiple of that, even where the two lattices match, so it usually meets the face at many different sites. The work of adhesion is the work to part them, or twice the metal's surface energy if that is less. The contact angle follows from it by the Young–Dupré equation.", "method": "r²SCAN+rVV10 with PAW at 450 eV, in the DFT code. The learned potential PET-MAD searched for the face's reconstruction and the film's placing, and DFT relaxed the lowest that it found, with the ceramic's lower half held and the film's outer layers rigid. There is no dipole correction. Each material's crystal and surface energy, and an insulator's band edges, were calculated once beforehand, and aren't among this design's timed runs.", "check_against_measurements": {"summary": "The work of adhesion was compared with published wetting, mostly read at second hand (Harding 1970, Ogino 1973, Li 1992, Gladkikh 2015, and others). Nearly all is of liquid drops, whose works were divided by 0.78, the median ratio of the liquids' measured tensions to the calculated surface energies. On 46 pairs, changes were 0.73 J/m² off, against 0.84 for predicting none, but changes of substrate alone were no better than predicting none, and Fe, Co and Ni on silica came out about 1 J/m² too low. So the least change is supported only for a change of metal. A single contact angle, fitted to all pairs, does better, at 0.60. Pairs that reacted in the laboratory were left out, though some are allowed here, such as Ti on MgO. The angle was not scored, and the height and the barrier are unchecked. Three pairs that were found later, on Y₂O₃ and BaTiO₃, were missed by 0.4 to 0.6 J/m², and leave those figures nearly as they are. Only 16 of the listed crystals were compared, so the rest are unchecked, as are films of Sb, Bi and compounds.", "properties": {"work of adhesion": {"bar": "missed, with an error in a change of 0.73 J/m² where at most 0.45 was allowed, and 73% of signs right where 80% were needed", "least_change_taken_as_resolved": "0.8 J/m²"}}, "failed": {"a work of adhesion's change between two substrates": "an error in a change of 0.68 J/m², against a bar of 0.45 and 0.60 for predicting no change"}}, "known_limit": "The work to part is the strained film's, while the metal's surface energy is the unstrained one. The contact angle, the cap on the work of adhesion and any interface energy therefore mix the two, and may be biased where the strain changes the film's area by over 5%, as it does in this cell. The size of that bias wasn't calculated.", "warnings": ["A barrier below about 1 eV may be no barrier at all, since r²SCAN's Fermi level stops near its own conduction edge, which lies up to 0.8 eV below HSE06's."], "caution": "Some of these results are doubtful; see the notes after them.", "work_of_adhesion_J_per_m2": 0.5, "work_to_part_J_per_m2": 0.5, "work_to_part_before_sides_relax_J_per_m2": 0.66, "work_to_part_by_PET_MAD_J_per_m2": 0.44, "contact_angle_degrees": 92, "metal_surface_energy_J_per_m2": 0.52, "ceramic_surface_energy_mean_of_both_faces_J_per_m2": 1.67, "first_layer_above_highest_ceramic_atom_angstrom": 2.51, "first_layer_to_nearest_ceramic_atom": {"In–O": {"least_angstrom": 2.36, "mean_angstrom": 2.93}, "In–Zr": {"least_angstrom": 3.29, "mean_angstrom": 3.82}}, "in_the_top_angstrom_of_a_cell_of_the_bare_face": "1 O and 1 Zr", "area_angstrom2": 103.3, "film_principal_strains": [-0.0277, -0.0679], "angle_as_laid_between_film_shortest_in_plane_bond_and_face_shortest_repeat_degrees": 5.7, "k_mesh": [3, 2, 1], "electron_barrier_with_HSE06_edges_eV": 0.97, "ceramic_HSE06_gap_on_its_mesh_eV": 5.71, "barrier_range_over_the_middle_atoms_eV": 0.3, "barrier_definition": "The bulk's HSE06 conduction edge, lined up on the electrostatic potential at the slab's middle atoms, less the slab's r²SCAN+rVV10 Fermi level. The range is the span of those atoms' line-ups. That span is between single sites of a thin, relaxed slab, and isn't the mean's error. In 173 test designs the innermost atoms alone moved the mean by at most about 0.25 eV.", "bulk_HSE06_and_r2SCAN_edges_seconds_on_16_CPUs": 43, "structure_relaxed_by_PET_MAD": {"cell_angstrom": [[3.593, 7.187, 0.0], [-10.78, 7.187, 0.0], [0.0, 0.0, 32.48]], "elements": ["O", "O", "O", "O", "O", "O", "O", "O", "Zr", "Zr", "Zr", "Zr", "Zr", "Zr", "Zr", "Zr", "O", "O", "O", "O", "O", "O", "O", "O", "O", "O", "O", "O", "O", "O", "O", "O", "Zr", "Zr", "Zr", "Zr", "Zr", "Zr", "Zr", "Zr", "O", "O", "O", "O", "O", "O", "O", "O", "O", "O", "O", "O", "O", "O", "O", "O", "Zr", "Zr", "Zr", "Zr", "Zr", "Zr", "Zr", "Zr", "O", "O", "O", "O", "O", "O", "O", "O", "O", "O", "O", "O", "O", "O", "O", "O", "Zr", "Zr", "Zr", "Zr", "Zr", "Zr", "Zr", "Zr", "O", "O", "O", "O", "O", "O", "O", "O", "In", "In", "In", "In", "In", "In", "In", "In", "In", "In", "In", "In", "In", "In", "In", "In", "In", "In", "In", "In", "In", "In", "In", "In", "In", "In", "In", "In", "In", "In", "In", "In", "In", "In", "In", "In", "In", "In", "In", "In", "In", "In", "In", "In", "In", "In", "In", "In"], "positions_angstrom": [[-5.426, 7.185, 5.5], [-5.426, 10.779, 5.5], [-1.832, 3.592, 5.5], [-1.832, 7.185, 5.5], [-1.832, 10.779, 5.5], [-9.019, 7.185, 5.5], [1.761, 3.592, 5.5], [1.761, 7.185, 5.5], [-7.224, 7.185, 6.444], [-7.224, 10.779, 6.444], [-3.631, 3.592, 6.444], [-3.631, 7.185, 6.444], [-3.631, 10.779, 6.444], [3.556, 7.185, 6.444], [-0.037, 3.592, 6.444], [-0.037, 7.185, 6.444], [-7.218, 8.982, 7.387], [-7.218, 12.576, 7.387], [-3.624, 5.389, 7.387], [-3.624, 8.982, 7.387], [-7.218, 5.389, 7.387], [-0.031, 1.795, 7.387], [-0.031, 5.389, 7.387], [-0.031, 8.982, 7.387], [-5.412, 7.186, 8.101], [-5.412, 10.779, 8.101], [-1.818, 3.592, 8.101], [-1.818, 7.186, 8.101], [-1.818, 10.779, 8.101], [-9.006, 7.186, 8.101], [1.775, 3.592, 8.101], [1.775, 7.186, 8.101], [-5.389, 8.983, 9.085], [-5.389, 12.576, 9.085], [-1.796, 5.389, 9.085], [-1.796, 8.983, 9.085], [-5.389, 5.389, 9.085], [-8.983, 8.983, 9.085], [1.798, 5.389, 9.085], [-1.796, 1.796, 9.085], [-7.187, 8.984, 10.118], [-7.187, 12.577, 10.118], [-3.594, 5.39, 10.118], [-3.594, 8.984, 10.118], [-7.187, 5.39, 10.118], [-0.0, 1.797, 10.118], [-0.0, 5.39, 10.118], [-0.0, 8.984, 10.118], [-5.401, 7.196, 10.775], [-5.399, 10.784, 10.771], [-1.809, 3.593, 10.768], [-1.808, 7.194, 10.774], [-5.403, 3.595, 10.775], [-8.993, 7.194, 10.772], [1.788, 3.598, 10.766], [1.787, 7.193, 10.767], [-7.183, 7.207, 11.709], [-7.182, 10.804, 11.703], [-3.59, 3.612, 11.708], [-3.59, 7.204, 11.709], [-3.591, 10.808, 11.712], [-7.184, 14.39, 11.704], [0.005, 3.624, 11.698], [0.005, 7.209, 11.705], [-7.334, 9.006, 12.73], [-7.432, 12.593, 12.719], [-3.902, 5.408, 12.707], [-3.742, 8.999, 12.731], [-7.442, 5.416, 12.726], [-0.184, 1.82, 12.725], [-0.303, 5.41, 12.703], [-0.176, 8.996, 12.727], [-5.656, 7.22, 13.53], [-5.642, 10.804, 13.509], [-2.086, 3.62, 13.515], [-2.08, 7.196, 13.541], [-2.079, 10.798, 13.526], [-9.256, 7.222, 13.515], [1.523, 3.622, 13.502], [1.532, 7.189, 13.504], [-5.843, 9.021, 14.393], [-5.429, 12.612, 14.379], [-1.739, 5.401, 14.389], [-2.235, 9.002, 14.394], [-5.38, 5.413, 14.36], [-9.475, 9.02, 14.392], [1.816, 5.407, 14.404], [-2.196, 1.808, 14.376], [-7.606, 9.056, 15.399], [-7.205, 12.593, 15.364], [-3.63, 5.402, 15.38], [-4.018, 9.043, 15.393], [-7.228, 5.454, 15.387], [-0.421, 1.843, 15.371], [-0.016, 5.397, 15.362], [-0.386, 9.008, 15.375], [-9.692, 11.522, 18.321], [-9.071, 14.423, 18.315], [-12.197, 13.696, 18.609], [-8.733, 17.484, 18.508], [-11.439, 16.467, 17.696], [-14.36, 16.579, 17.76], [-11.066, 19.53, 17.751], [-14.16, 19.588, 17.699], [-16.805, 18.533, 18.442], [-12.788, 21.987, 18.74], [-16.894, 21.493, 18.33], [-4.296, 16.433, 17.706], [-6.294, 17.37, 21.242], [-9.626, 13.177, 21.23], [-8.992, 19.208, 21.273], [-9.33, 16.167, 21.244], [-12.305, 15.146, 21.273], [-11.584, 21.025, 21.284], [-12.008, 18.09, 21.172], [-15.003, 16.894, 21.204], [-14.447, 22.812, 21.248], [-14.705, 19.858, 21.212], [-17.726, 18.613, 21.271], [-6.657, 14.415, 21.278], [-6.238, 17.456, 24.281], [-9.532, 13.264, 24.281], [-8.933, 19.253, 24.281], [-9.233, 16.258, 24.281], [-12.227, 15.06, 24.281], [-11.628, 21.049, 24.281], [-11.928, 18.055, 24.281], [-14.922, 16.857, 24.281], [-14.324, 22.846, 24.281], [-14.623, 19.852, 24.281], [-17.618, 18.654, 24.281], [-17.318, 21.648, 24.281], [-10.814, 11.886, 26.98], [-10.515, 14.88, 26.98], [-13.51, 13.682, 26.98], [-10.216, 17.875, 26.98], [-13.21, 16.677, 26.98], [-16.205, 15.479, 26.98], [-12.911, 19.671, 26.98], [-15.905, 18.474, 26.98], [-18.9, 17.276, 26.98], [-15.606, 21.468, 26.98], [-18.6, 20.27, 26.98], [-7.52, 16.078, 26.98]]}, "structure_relaxed_by_DFT": {"cell_angstrom": [[3.593, 7.187, 0.0], [-10.78, 7.187, 0.0], [0.0, 0.0, 32.48]], "elements": ["O", "O", "O", "O", "O", "O", "O", "O", "Zr", "Zr", "Zr", "Zr", "Zr", "Zr", "Zr", "Zr", "O", "O", "O", "O", "O", "O", "O", "O", "O", "O", "O", "O", "O", "O", "O", "O", "Zr", "Zr", "Zr", "Zr", "Zr", "Zr", "Zr", "Zr", "O", "O", "O", "O", "O", "O", "O", "O", "O", "O", "O", "O", "O", "O", "O", "O", "Zr", "Zr", "Zr", "Zr", "Zr", "Zr", "Zr", "Zr", "O", "O", "O", "O", "O", "O", "O", "O", "O", "O", "O", "O", "O", "O", "O", "O", "Zr", "Zr", "Zr", "Zr", "Zr", "Zr", "Zr", "Zr", "O", "O", "O", "O", "O", "O", "O", "O", "In", "In", "In", "In", "In", "In", "In", "In", "In", "In", "In", "In", "In", "In", "In", "In", "In", "In", "In", "In", "In", "In", "In", "In", "In", "In", "In", "In", "In", "In", "In", "In", "In", "In", "In", "In", "In", "In", "In", "In", "In", "In", "In", "In", "In", "In", "In", "In"], "positions_angstrom": [[-5.426, 7.185, 5.5], [-5.426, 10.779, 5.5], [-1.832, 3.592, 5.5], [-1.832, 7.185, 5.5], [-1.832, 10.779, 5.5], [-9.019, 7.185, 5.5], [1.761, 3.592, 5.5], [1.761, 7.185, 5.5], [-7.224, 7.185, 6.444], [-7.224, 10.779, 6.444], [-3.631, 3.592, 6.444], [-3.631, 7.185, 6.444], [-3.631, 10.779, 6.444], [3.556, 7.185, 6.444], [-0.037, 3.592, 6.444], [-0.037, 7.185, 6.444], [-7.218, 8.982, 7.387], [-7.218, 12.576, 7.387], [-3.624, 5.389, 7.387], [-3.624, 8.982, 7.387], [-7.218, 5.389, 7.387], [-0.031, 1.795, 7.387], [-0.031, 5.389, 7.387], [-0.031, 8.982, 7.387], [-5.412, 7.186, 8.101], [-5.412, 10.779, 8.101], [-1.818, 3.592, 8.101], [-1.818, 7.186, 8.101], [-1.818, 10.779, 8.101], [-9.006, 7.186, 8.101], [1.775, 3.592, 8.101], [1.775, 7.186, 8.101], [-5.389, 8.983, 9.085], [-5.389, 12.576, 9.085], [-1.796, 5.389, 9.085], [-1.796, 8.983, 9.085], [-5.389, 5.389, 9.085], [-8.983, 8.983, 9.085], [1.798, 5.389, 9.085], [-1.796, 1.796, 9.085], [-7.187, 8.984, 10.118], [-7.187, 12.577, 10.118], [-3.594, 5.39, 10.118], [-3.594, 8.984, 10.118], [-7.187, 5.39, 10.118], [0.0, 1.797, 10.118], [0.0, 5.39, 10.118], [0.0, 8.984, 10.118], [-5.401, 7.198, 10.748], [-5.39, 10.791, 10.74], [-1.801, 3.593, 10.726], [-1.802, 7.192, 10.724], [-5.392, 3.611, 10.723], [-8.983, 7.183, 10.739], [1.789, 3.579, 10.734], [1.792, 7.189, 10.719], [-7.192, 7.211, 11.757], [-7.189, 10.777, 11.725], [-3.593, 3.624, 11.726], [-3.591, 7.244, 11.732], [-3.581, 10.832, 11.728], [-7.191, 14.336, 11.731], [-0.005, 3.583, 11.73], [0.003, 7.195, 11.724], [-7.199, 9.002, 12.734], [-7.384, 12.549, 12.667], [-3.64, 5.43, 12.701], [-3.514, 9.044, 12.681], [-7.204, 5.421, 12.746], [-0.066, 1.772, 12.709], [-0.088, 5.384, 12.688], [-0.04, 9.006, 12.692], [-5.382, 7.268, 13.459], [-5.454, 10.818, 13.453], [-1.856, 3.603, 13.412], [-1.828, 7.209, 13.416], [-1.799, 10.831, 13.426], [-9.084, 7.144, 13.421], [1.675, 3.561, 13.474], [1.678, 7.188, 13.408], [-5.629, 9.064, 14.465], [-5.308, 12.56, 14.483], [-1.721, 5.41, 14.334], [-1.93, 9.017, 14.317], [-5.272, 5.456, 14.328], [-9.249, 8.938, 14.372], [1.811, 5.388, 14.366], [-1.94, 1.796, 14.327], [-7.45, 8.777, 15.318], [-7.194, 12.79, 15.232], [-3.524, 5.4, 15.345], [-3.697, 8.913, 15.279], [-7.023, 5.466, 15.356], [-0.21, 1.789, 15.339], [-0.017, 5.488, 15.308], [-0.114, 9.022, 15.312], [-9.061, 11.451, 17.858], [-8.891, 14.45, 18.195], [-11.766, 13.51, 18.228], [-8.159, 17.418, 18.069], [-11.106, 16.457, 17.672], [-13.976, 16.566, 17.562], [-10.782, 19.444, 17.791], [-14.04, 19.553, 17.697], [-16.651, 18.028, 17.233], [-12.414, 21.93, 18.436], [-16.936, 20.887, 17.898], [-4.284, 15.885, 17.758], [-5.925, 17.06, 20.764], [-9.23, 12.839, 20.846], [-8.601, 18.917, 20.916], [-8.893, 15.882, 20.902], [-11.987, 14.839, 20.955], [-11.243, 20.728, 20.958], [-11.544, 17.766, 20.702], [-14.605, 16.651, 20.843], [-14.036, 22.666, 20.963], [-14.231, 19.609, 20.854], [-17.254, 18.368, 20.19], [-6.174, 14.054, 20.954], [-5.974, 17.254, 23.88], [-9.268, 13.061, 23.88], [-8.669, 19.05, 23.88], [-8.968, 16.056, 23.88], [-11.963, 14.858, 23.88], [-11.364, 20.847, 23.88], [-11.663, 17.853, 23.88], [-14.658, 16.655, 23.88], [-14.059, 22.644, 23.88], [-14.358, 19.649, 23.88], [-17.353, 18.452, 23.88], [-17.054, 21.446, 23.88], [-10.55, 11.683, 26.579], [-10.25, 14.678, 26.579], [-13.245, 13.48, 26.579], [-9.951, 17.672, 26.579], [-12.946, 16.474, 26.579], [-15.94, 15.277, 26.579], [-12.646, 19.469, 26.579], [-15.641, 18.271, 26.579], [-18.635, 17.073, 26.579], [-15.341, 21.266, 26.579], [-18.336, 20.068, 26.579], [-7.256, 15.876, 26.579]]}, "notes_on_the_results": {"warnings": ["The first layer's atoms have moved sideways against one another by 0.8 Å in rms, so that layer has turned or rearranged under the rest of the film, and the results are for that structure. In PET-MAD this placing takes 0.44 J/m² to part, against a median of 0.46 for all 16."]}, "run_times": ["search of a film's placings with PET-MAD (144 atoms): 213 s on 16 vCPUs (AMD EPYC).", "r²SCAN+rVV10 relaxation of a slab, 5 runs (48 to 144 atoms): 54 to 1,940 s each on 16 vCPUs (AMD EPYC, Intel Xeon).", "r²SCAN+rVV10 levels of a slab (144 atoms): 120 s on 16 vCPUs (Intel Xeon)."]}